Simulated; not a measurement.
{"formula": "CoPd", "space_group": "P4/mmm", "property": "orbital make-up of the electronic states", "method": {"name": "r²SCAN, with Löwdin's projections of the states", "program": "our DFT code", "known_error": "In our tests on 61 crystals, our DFT code and VASP agreed within 0.05 eV on a centre and 1 point on a share nine times in ten, but another choice of orbitals often changes a share by 10 to 60% of itself, and typically moves a centre by 0.1 eV, or by 0.3 for an early metal's d and 0.7 for a metal's p."}, "notes": ["Our DFT code projects the states on free atoms' orbitals, made orthogonal by Löwdin's method, and our own script averages over energy, so counts and shares are approximate.", "A shell's centre is the mean energy of the middle 80% of its filled states, over all its element's atoms, and its marks are the means around their 10% and 90% points. Its count includes its share of the bonds, so a formally empty shell has one too.", "Energies are from the Fermi level, and states are counted down to −12 eV. A shell may have gaps between its marks, so its centre is a mean and needn't be a level. Weight in a distant band can pull a mark far out, and the centre too.", "Densities of states are of both spins, and are converged to about 5%, except beside narrow peaks and in dips. Those at the Fermi level are averaged over about 0.1 eV, so beside a steep edge they take in its tail.", "The rest of the states lies in shells that aren't named, such as most elements' outer s, or in no orbital, as between the atoms. Most metals' empty p shells aren't projected on, so their neighbours' counts and shares take in part of that weight.", "The remaining notes are on the crystal's structure and ground state.", "r²SCAN puts the magnetic metals Cr, Fe and Co too low in energy beside many of their compounds, so one that has been made can seem unstable, most of all where that element is among its competing phases.", "r²SCAN can give a metal moments that are too large, or that the real one lacks, and can choose the wrong order."], "structure": {"cell": {"a": 2.64, "c": 3.765}, "sites": [["Co", "1a", 0, 0, 0], ["Pd", "1d", 0.5, 0.5, 0.5]], "relaxed_in": "r²SCAN", "starting_structure": "a calculated one from the Alexandria database"}, "values": {"filled_shells": {"Co 3d": {"electrons_per_atom": 7.6, "centre_eV": -2.69, "lower_mark_eV": -4.9, "upper_mark_eV": -0.6}, "Pd 4d": {"electrons_per_atom": 9.3, "centre_eV": -3.46, "lower_mark_eV": -5.5, "upper_mark_eV": -1.4}}, "states_at_the_fermi_level_per_eV_per_atom": 0.71, "mean_states_per_eV_per_atom_in_ranges_from_the_fermi_level": {"−1.5 to 0 eV": 1.09, "−0.3 to 0 eV": 0.96, "0 to 0.3 eV": 0.72, "0 to 1.5 eV": 0.92}, "shares_at_the_fermi_level_percent": {"Co 3d": 67, "Pd 4d": 17, "the rest": 15}, "states_at_the_fermi_level_per_eV_per_atom_of_its_element": {"Co 3d": 0.96, "Pd 4d": 0.25}}, "ground_state": {"method": "r²SCAN", "program": "our DFT code", "energy_above_hull_meV_per_atom": 78, "magnetic_order": "ferromagnetic"}, "notes_on_the_results": {"notes": ["Within 1.5 eV of the Fermi level the density of states, per eV and atom and averaged over about 0.1 eV, is highest (1.97) at the lower end of that range. Within 1.5 eV of the Fermi level it is lowest (0.31) at the upper end of that range."]}, "run_times": {"this_property": ["Our DFT code, r²SCAN single point with density of states (2 atoms, 1,690 k-points, 10,625-point k-mesh for the density of states, spin-polarised): 20 s on 4 vCPUs (AMD EPYC)."]}}